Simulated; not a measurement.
{"formula": "Sc3MnNi2", "space_group": "P4/mmm", "property": "altermagnetism and spin splitting", "method": {"name": "r²SCAN", "program": "dft", "known_error": "Its classing of a given order agreed with a second analysis for all 137 antiferromagnets in our tests, so it is as sure as the calculated order and structure."}, "notes": ["In the calculated order, spins are opposed in half of the Mn–Mn pairs at 3.20 Å and in all at 4.52 Å. The real crystal's pattern can be another.", "The remaining notes are on the crystal's structure and ground state.", "r²SCAN can give a metal moments that are too large, or that the real one lacks, and can choose the wrong order."], "caution": "The crystal's structure or ground state is in some doubt; see the notes after the results.", "structure": {"cell": {"a": 3.198, "c": 9.871}, "sites": [["Sc", "1a", 0, 0, 0], ["Sc", "2g", 0, 0, 0.3111], ["Mn", "1d", 0.5, 0.5, 0.5], ["Ni", "2h", 0.5, 0.5, 0.1565]], "relaxed_in": "r²SCAN", "starting_structure": "a calculated one from the Alexandria database"}, "values": {"is_altermagnet": false, "largest_spin_moment_within_a_sphere_μB": 3.94}, "ground_state": {"method": "r²SCAN", "program": "dft", "energy_above_hull_meV_per_atom": 36, "magnetic_order": "antiferromagnetic"}, "notes_on_the_results": {"notes": ["It isn't an altermagnet, since a translation takes one spin's atoms to the other's, which makes the two spins' bands the same at every k-point. None of the orders that were searched is one.", "The remaining notes are on the crystal's structure and ground state.", "In its magnetic order, a distortion strains the crystal by up to 0.9%, which is averaged out in the structure that is given."]}}